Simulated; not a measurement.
{"formula": "SrV4O9", "space_group": "P4/n", "property": "pair of antisites", "of": {"defect": "Sr and V on each other's sites", "ends_as": "another defect, in which an exchanged atom lies far from the site that it was given", "charge": 0}, "method": {"name": "r²SCAN+U (U = 1 eV on V) supercell, relaxed in a fixed cell", "program": "dft", "known_error": "It wasn't checked against measurement; in seven tests a larger cell changed it by up to 0.34 eV, and may change it by more where the two atoms aren't neighbours or leave their sites."}, "notes": ["Those differ slightly, which adds to the error of any difference between the runs, and can by itself fail a check.", "Two nearby atoms of unlike elements, from among Sr and V, were exchanged in an antiferromagnetic supercell of 112 atoms that repeats every 11.8 Å, and all atoms were relaxed in the fixed cell.", "Only the neutral defect was calculated, though in a crystal with a gap a charged one may cost less.", "The remaining notes are on the crystal's structure and ground state.", "r²SCAN+U can choose the wrong magnetic order, or give one to a crystal that really has none.", "A U can give moments to a compound with one d electron that really has none, as it does the metal SrVO₃, and VO₂, whose ions really pair."], "caution": "Some of these results are doubtful; see the notes after them.", "values": {"energy_to_exchange_two_nearby_atoms_eV": 2.45}, "structure": {"origin_choice": 2, "cell": {"a": 8.352, "c": 5.331}, "sites": [["Sr", "2c", 0.25, 0.25, 0.3546], ["V", "8g", 0.0373, 0.6589, 0.1205], ["O", "2a", 0.25, 0.75, 0], ["O", "8g", 0.0065, 0.6739, 0.4171], ["O", "8g", 0.0421, 0.1426, 0.0314]], "relaxed_in": "r²SCAN+U (U = 1 eV on V)", "starting_structure": "a measured one from the Crystallography Open Database"}, "ground_state": {"method": "r²SCAN+U", "program": "dft", "energy_above_hull_meV_per_atom": 17, "magnetic_order": "antiferromagnetic", "kind_of_order_is_decided_in_this_method": false}, "notes_on_the_results": {"notes": ["The cheapest pair is Sr–V (3.76 Å), whose exchange takes 2.45 eV.", "The exchanged Sr ends 0.9 Å from the site that it was given, so the energy is that of what the swap turns into, and not of a plain pair of antisites. The distances that shorten by 0.4 Å or more, to under 3.6 Å, are 1 O–V from 2.54 to 1.60 Å, 5 O–V from 2.57 to 2.10 Å, 1 V–V from 3.57 to 3.09 Å, 2 O–Sr from 3.70 to 2.91 Å, 1 O–Sr from 3.90 to 3.16 Å, 2 O–Sr from 3.72 to 3.20 Å and 15 more, which may include new bonds. Besides, 1 Sr and 1 O move by 0.9 to 1.8 Å.", "The exchanged atoms' moments: V +0.7 μB, against −0.7 on its own site. Each is counted in a sphere whose size follows the atom's shortest bond, so part of a change can come from that. It has a net moment of 4.00 μB. The crystal's gap in r²SCAN+U is 2.34 eV, and the swap leaves 1.0 electrons in it, about 0.7 eV above the valence band, and 4.0 empty states in it, about 1.9 eV above the valence band. Further empty levels lie down to about 0.3 eV under the conduction band, and further filled levels lie up to about 0.3 eV above the valence band.", "With a U, electrons can settle in several states. Those beside the swap weren't fully searched, and no start moved an electron between atoms, so a lower state may have been missed.", "A learned potential (PET-OMat) gave DFT its first guesses, and looked for other minima only for other pairs. Also relaxed: Sr–V (4.05 Å), 1.63 eV higher. A further pair was relaxed only with that potential, which can't rule out Sr–V (3.57 Å).", "The remaining notes are on the crystal's structure and ground state.", "The magnetic order is undecided, since the lowest states are too close to rank with confidence."]}, "run_times": {"this_property": ["The learned potential PET-OMat, relaxations of a supercell with an antisite pair (112 atoms, 3 defect positions): 4.6 min on 16 vCPUs (AMD EPYC).", "r²SCAN+U relaxation in a fixed cell, 3 runs (112 atoms, 9 k-points, spin-polarised): from 4.0 min (6 steps) to 19 min (14 steps) on 16 vCPUs (AMD EPYC), summing to 27 min.", "r²SCAN+U single point, 4 runs (112 atoms, spin-polarised): from 2.3 min to 7.0 min (both of those: 9 k-points) on 16 vCPUs, summing to 15 min.", "r²SCAN+U single point, 2 runs (28 atoms, spin-polarised): 33 s (36 k-points) and 63 s (64 k-points) on 4 vCPUs (Intel Xeon).", "r²SCAN+U relaxation in a fixed cell, with its SCF unconverged (112 atoms, 9 k-points, spin-polarised, 1 step): 76 min on 16 vCPUs (AMD EPYC).", "r²SCAN+U relaxation in a fixed cell (112 atoms, 9 k-points, spin-polarised, 20 steps): 4.9 h on 32 vCPUs (AMD EPYC).", "Together these used 190 vCPU-hours.", "Its runs, timed or not, include those on the perfect crystal."]}}